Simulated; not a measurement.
{"formula": "UAs2O6", "space_group": "C2/m", "property": "spin–orbit splittings at the band edges", "method": {"name": "r²SCAN with spin–orbit coupling", "program": "dft", "known_error": "In our tests on 11 semiconductors with no atom heavier than tellurium, r²SCAN's split-off energies were typically 5% under the measured ones (in Carrier and Wei, arXiv:cond-mat/0403409), while its gaps are usually too narrow, and its spin splittings have had only one test against measurement (Sakano et al., arXiv:1205.3005)."}, "notes": ["The bands, and so the gap, were made self-consistent with spin–orbit coupling, with no atom moved.", "The crystal has an inversion, which with time reversal keeps every level twofold, so no band's spins are split.", "Coordinates of k are in the reciprocal axes of the conventional cell.", "The remaining notes are on the crystal's structure and ground state.", "Where empty 5f levels set the gap, that in r²SCAN+rVV10 can be far narrower than a hybrid functional's, and we haven't tested it against measurement.", "With spin–orbit coupling a gap in r²SCAN+rVV10 is usually too narrow, so it needn't be nearer the real one than the gap without."], "structure": {"cell": {"a": 12.919, "b": 3.976, "c": 4.884, "beta": 102.12}, "sites": [["U", "2a", 0, 0, 0], ["As", "4i", 0.3019, 0, 0.2338], ["O", "4i", 0.0845, 0, 0.3422], ["O", "4i", 0.2047, 0, 0.8958], ["O", "4i", 0.4232, 0, 0.1242]], "relaxed_in": "r²SCAN+rVV10", "starting_structure": "a calculated one, made by putting other elements into a structure from the Materials Project or the Crystallography Open Database and relaxing it with the learned potential PET-OMat"}, "values": {"r²SCAN_gap_without_the_coupling_eV": 1.78, "r²SCAN_gap_with_the_coupling_eV": 1.59, "valence_top_at": "Γ", "conduction_bottom_at": "near k = (0.92, 0.42, −0.5)", "valence_spin_splitting_meV": 0, "valence_spin_splitting_coefficient_α_eV_Å": 0, "conduction_spin_splitting_meV": 0, "conduction_spin_splitting_coefficient_α_eV_Å": 0}, "ground_state": {"method": "r²SCAN+rVV10", "program": "dft", "energy_above_hull_meV_per_atom": 23, "magnetic_order": "none"}, "notes_on_the_results": {"notes": ["Without the coupling, neither edge is a threefold level that lies clear of the other bands, so no split-off energy is given."]}, "run_times": {"this_property": ["r²SCAN single point, 2 runs (9 atoms): 18 s (360 k-points) and 20 s (100 k-points) on 4 vCPUs.", "r²SCAN single point with band energies, 2 runs (9 atoms, 100 k-points): 8 s (bands at 5 k-points) and 10 s (bands at 137 k-points) on 4 vCPUs.", "r²SCAN+SOC single point with band energies (9 atoms, 100 k-points, with a search for the band edges over many further k-points): 11 s on 16 vCPUs (Intel Xeon).", "Together these used 6.7 vCPU-minutes."]}}